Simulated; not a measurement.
{"material": "amorphous Hf₀.₇Ti₀.₃O₂ on GaN", "family": "amorphous insulators on GaN and silicon carbide", "design": {"channel": "GaN", "host": "Hf", "guest": "Ti", "share": 0.3, "nitrogen": 0}, "what": "one periodic stack of amorphous Hf₀.₇Ti₀.₃O₂ and GaN(0001), with two interfaces", "formula": "Ga120Hf25Ti11H18N120O81", "method": "Quenched from the melt with the learned potential PET-MAD, and partly relaxed in r²SCAN with the channel's inner planes held. The barriers use this stack's line-up, HSE06 edges for the channel, and dielectric-dependent PBE0 edges for the vibrating glass. The channel is two mirrored halves, whose backs are capped with hydrogen and face each other across a gap.", "check_against_measurements": {"summary": "Barriers for holes were compared with 18 photoemission values from three groups, mostly of simple oxides on GaN. A change of insulator within one group's values was 0.63 eV off, against 1.03 eV for predicting no change, but among the metal oxides alone it was hardly better than predicting no change. Barriers for electrons failed the same check (1.6 eV off, no better than no change), and oxynitrides, the interface's own dipole and the other properties are unchecked.", "properties": {"barrier for holes": {"bar": "missed, with an error in a change of 0.63 eV, where 0.5 was allowed and predicting no change gives 1.03", "least_change_taken_as_resolved": "0.65 eV"}}, "failed": {"barrier for electrons": "an error in a change of 1.63 eV, against a bar of 0.50 and 1.60 for predicting no change"}}, "known_limit": "Against 12 measured cases on GaN and SiC, ten of this method's conduction edges were within about 0.8 eV, as often high as low. MgO's was about 3 eV too low, and that of an oxide of Al and Ti 1.5 eV too high. So a change in the barrier for electrons between insulators was no better than predicting none.", "caveats": ["By our own rule, a cell is partly crystallised if its cations' strongest Bragg peak is over half a perfect crystal's. Glassy ones have 0.15 to 0.4 of it, and some lie between.", "The hybrid's gaps of these glasses can miss those of real films by about 2 eV either way. Silica's is 9.9 eV against a measured 8.9 (Afanas'ev and Stesmans, 2000), and MgO's barriers on GaN are 2.3 eV for holes and 0.1 for electrons, against a measured 1.2 and 2.8 (Supardan and colleagues, 2019)."], "against_photoemission": "This very pair wasn't compared. In the check's HfO₂ on GaN, the barrier for holes is 0.31 eV above the median of 2 series of measurements (whose values span 1.3 eV). This design may miss by another amount.", "quench_ps": 13.8, "partly_crystallised": false, "strongest_bragg_peak_of_the_cations": 0.244, "barriers_ev": {"electrons": 1.42, "holes": 0.716}, "r2scan_gap_at_one_k_point_ev": 2.352, "largest_force_left_ev_angstrom": 0.087, "structure_from_learned_potential": {"lattice_angstrom": [[9.567, 5.524, 0.0], [-9.567, 5.524, 0.0], [0.0, 0.0, 44.86]], "sites_fractional": [["Ga", 0.997, 0.5029, 0.6245], ["Ga", 0.1719, 0.8384, 0.6226], ["Ga", 0.9976, 0.0079, 0.6238], ["Ga", 0.1659, 0.3395, 0.624], ["Ga", 0.3344, 0.6692, 0.6243], ["Ga", 0.3356, 0.1762, 0.6264], ["Ga", 0.5024, 0.5025, 0.6267], ["Ga", 0.6694, 0.8337, 0.6283], ["Ga", 0.5016, 0.0021, 0.6291], ["Ga", 0.6668, 0.3371, 0.6203], ["Ga", 0.8353, 0.6705, 0.6238], ["Ga", 0.8315, 0.1675, 0.6247], ["N", 0.1666, 0.6689, 0.6103], ["N", 0.339, 0.0083, 0.6124], ["N", 0.1661, 0.1718, 0.6109], ["N", 0.337, 0.5043, 0.6111], ["N", 0.5031, 0.8373, 0.6129], ["N", 0.4995, 0.3385, 0.6098], ["N", 0.6672, 0.6672, 0.6112], ["N", 0.8292, 0.9991, 0.6104], ["N", 0.6627, 0.1647, 0.6112], ["N", 0.8371, 0.5077, 0.6089], ["N", 0.0039, 0.8403, 0.6113], ["N", 0.998, 0.3363, 0.6105], ["Ga", 0.1664, 0.6664, 0.567], ["Ga", 0.3358, 0.0024, 0.5682], ["Ga", 0.1669, 0.1673, 0.5675], ["Ga", 0.3345, 0.5006, 0.5676], ["Ga", 0.5015, 0.8348, 0.5686], ["Ga", 0.499, 0.3344, 0.567], ["Ga", 0.6661, 0.6666, 0.5679], ["Ga", 0.8321, 0.9991, 0.5675], ["Ga", 0.6656, 0.1649, 0.5676], ["Ga", 0.8347, 0.5017, 0.5663], ["Ga", 0.0003, 0.8342, 0.5673], ["Ga", 0.9995, 0.3335, 0.5673], ["N", 0.0, 0.5, 0.5533], ["N", 0.1667, 0.8333, 0.5533], ["N", 0.0, 0.0, 0.5533], ["N", 0.1667, 0.3333, 0.5533], ["N", 0.3333, 0.6667, 0.5533], ["N", 0.3333, 0.1667, 0.5533], ["N", 0.5, 0.5, 0.5533], ["N", 0.6667, 0.8333, 0.5533], ["N", 0.5, 0.0, 0.5533], ["N", 0.6667, 0.3333, 0.5533], ["N", 0.8333, 0.6667, 0.5533], ["N", 0.8333, 0.1667, 0.5533], ["Ga", 0.0, 0.5, 0.5097], ["Ga", 0.1667, 0.8333, 0.5097], ["Ga", 0.0, 0.0, 0.5097], ["Ga", 0.1667, 0.3333, 0.5097], ["Ga", 0.3333, 0.6667, 0.5097], ["Ga", 0.3333, 0.1667, 0.5097], ["Ga", 0.5, 0.5, 0.5097], ["Ga", 0.6667, 0.8333, 0.5097], ["Ga", 0.5, 0.0, 0.5097], ["Ga", 0.6667, 0.3333, 0.5097], ["Ga", 0.8333, 0.6667, 0.5097], ["Ga", 0.8333, 0.1667, 0.5097], ["N", 0.1667, 0.6667, 0.4954], ["N", 0.3333, 1.0, 0.4954], ["N", 0.1667, 0.1667, 0.4954], ["N", 0.3333, 0.5, 0.4954], ["N", 0.5, 0.8333, 0.4954], ["N", 0.5, 0.3333, 0.4954], ["N", 0.6667, 0.6667, 0.4954], ["N", 0.8333, 1.0, 0.4954], ["N", 0.6667, 0.1667, 0.4954], ["N", 0.8333, 0.5, 0.4954], ["N", 0.0, 0.8333, 0.4954], ["N", 1.0, 0.3333, 0.4954], ["Ga", 0.1667, 0.6667, 0.4518], ["Ga", 0.3333, 1.0, 0.4518], ["Ga", 0.1667, 0.1667, 0.4518], ["Ga", 0.3333, 0.5, 0.4518], ["Ga", 0.5, 0.8333, 0.4518], ["Ga", 0.5, 0.3333, 0.4518], ["Ga", 0.6667, 0.6667, 0.4518], ["Ga", 0.8333, 1.0, 0.4518], ["Ga", 0.6667, 0.1667, 0.4518], ["Ga", 0.8333, 0.5, 0.4518], ["Ga", 0.0, 0.8333, 0.4518], ["Ga", 1.0, 0.3333, 0.4518], ["N", 0.0, 0.5, 0.4375], ["N", 0.1667, 0.8333, 0.4375], ["N", 0.0, 0.0, 0.4375], ["N", 0.1667, 0.3333, 0.4375], ["N", 0.3333, 0.6667, 0.4375], ["N", 0.3333, 0.1667, 0.4375], ["N", 0.5, 0.5, 0.4375], ["N", 0.6667, 0.8333, 0.4375], ["N", 0.5, 0.0, 0.4375], ["N", 0.6667, 0.3333, 0.4375], ["N", 0.8333, 0.6667, 0.4375], ["N", 0.8333, 0.1667, 0.4375], ["Ga", 0.0, 0.5, 0.3939], ["Ga", 0.1667, 0.8333, 0.3939], ["Ga", 0.0, 0.0, 0.3939], ["Ga", 0.1667, 0.3333, 0.3939], ["Ga", 0.3333, 0.6667, 0.3939], ["Ga", 0.3333, 0.1667, 0.3939], ["Ga", 0.5, 0.5, 0.3939], ["Ga", 0.6667, 0.8333, 0.3939], ["Ga", 0.5, 0.0, 0.3939], ["Ga", 0.6667, 0.3333, 0.3939], ["Ga", 0.8333, 0.6667, 0.3939], ["Ga", 0.8333, 0.1667, 0.3939], ["N", 0.1667, 0.6667, 0.3796], ["N", 0.3333, 1.0, 0.3796], ["N", 0.1667, 0.1667, 0.3796], ["N", 0.3333, 0.5, 0.3796], ["N", 0.5, 0.8333, 0.3796], ["N", 0.5, 0.3333, 0.3796], ["N", 0.6667, 0.6667, 0.3796], ["N", 0.8333, 1.0, 0.3796], ["N", 0.6667, 0.1667, 0.3796], ["N", 0.8333, 0.5, 0.3796], ["N", 0.0, 0.8333, 0.3796], ["N", 1.0, 0.3333, 0.3796], ["H", 0.3333, 1.0, 0.3569], ["H", 0.1667, 0.1667, 0.3569], ["H", 0.3333, 0.5, 0.3569], ["H", 0.5, 0.8333, 0.3569], ["H", 0.6667, 0.6667, 0.3569], ["H", 0.6667, 0.1667, 0.3569], ["H", 0.8333, 0.5, 0.3569], ["H", 0.0, 0.8333, 0.3569], ["H", 1.0, 0.3333, 0.3569], ["Ga", 0.0038, 0.4994, 0.9988], ["Ga", 0.1701, 0.8368, 0.002], ["Ga", 0.002, 0.9986, 0.9987], ["Ga", 0.1688, 0.334, 0.0073], ["Ga", 0.3414, 0.6718, 0.0008], ["Ga", 0.3426, 0.1718, 0.9989], ["Ga", 0.5108, 0.504, 0.999], ["Ga", 0.6724, 0.8354, 0.0008], ["Ga", 0.4987, 0.004, 0.9979], ["Ga", 0.6715, 0.3356, 0.0004], ["Ga", 0.8418, 0.6717, 0.999], ["Ga", 0.8323, 0.1636, 0.0024], ["N", 0.1707, 0.6659, 0.0138], ["N", 0.336, 0.0044, 0.0151], ["N", 0.1704, 0.1665, 0.013], ["N", 0.3394, 0.5016, 0.0132], ["N", 0.5061, 0.8403, 0.0141], ["N", 0.5067, 0.3389, 0.0146], ["N", 0.6738, 0.6698, 0.0147], ["N", 0.8389, 0.0007, 0.015], ["N", 0.6658, 0.1667, 0.0143], ["N", 0.8396, 0.5033, 0.014], ["N", 0.0033, 0.8364, 0.0148], ["N", 0.0014, 0.3317, 0.0156], ["Ga", 0.1667, 0.6662, 0.0576], ["Ga", 0.3345, 0.0009, 0.0579], ["Ga", 0.167, 0.1641, 0.058], ["Ga", 0.3363, 0.5021, 0.0584], ["Ga", 0.5016, 0.8357, 0.0576], ["Ga", 0.5011, 0.3342, 0.0577], ["Ga", 0.6683, 0.6672, 0.0578], ["Ga", 0.8342, 0.9995, 0.0581], ["Ga", 0.6653, 0.1663, 0.0578], ["Ga", 0.8341, 0.5008, 0.0574], ["Ga", 0.9997, 0.8332, 0.0579], ["Ga", 0.9987, 0.3335, 0.0591], ["N", 0.0, 0.5, 0.0722], ["N", 0.1667, 0.8333, 0.0722], ["N", 0.0, 0.0, 0.0722], ["N", 0.1667, 0.3333, 0.0722], ["N", 0.3333, 0.6667, 0.0722], ["N", 0.3333, 0.1667, 0.0722], ["N", 0.5, 0.5, 0.0722], ["N", 0.6667, 0.8333, 0.0722], ["N", 0.5, 0.0, 0.0722], ["N", 0.6667, 0.3333, 0.0722], ["N", 0.8333, 0.6667, 0.0722], ["N", 0.8333, 0.1667, 0.0722], ["Ga", 0.0, 0.5, 0.1158], ["Ga", 0.1667, 0.8333, 0.1158], ["Ga", 0.0, 0.0, 0.1158], ["Ga", 0.1667, 0.3333, 0.1158], ["Ga", 0.3333, 0.6667, 0.1158], ["Ga", 0.3333, 0.1667, 0.1158], ["Ga", 0.5, 0.5, 0.1158], ["Ga", 0.6667, 0.8333, 0.1158], ["Ga", 0.5, 0.0, 0.1158], ["Ga", 0.6667, 0.3333, 0.1158], ["Ga", 0.8333, 0.6667, 0.1158], ["Ga", 0.8333, 0.1667, 0.1158], ["N", 0.1667, 0.6667, 0.1301], ["N", 0.3333, 1.0, 0.1301], ["N", 0.1667, 0.1667, 0.1301], ["N", 0.3333, 0.5, 0.1301], ["N", 0.5, 0.8333, 0.1301], ["N", 0.5, 0.3333, 0.1301], ["N", 0.6667, 0.6667, 0.1301], ["N", 0.8333, 1.0, 0.1301], ["N", 0.6667, 0.1667, 0.1301], ["N", 0.8333, 0.5, 0.1301], ["N", 0.0, 0.8333, 0.1301], ["N", 1.0, 0.3333, 0.1301], ["Ga", 0.1667, 0.6667, 0.1737], ["Ga", 0.3333, 1.0, 0.1737], ["Ga", 0.1667, 0.1667, 0.1737], ["Ga", 0.3333, 0.5, 0.1737], ["Ga", 0.5, 0.8333, 0.1737], ["Ga", 0.5, 0.3333, 0.1737], ["Ga", 0.6667, 0.6667, 0.1737], ["Ga", 0.8333, 1.0, 0.1737], ["Ga", 0.6667, 0.1667, 0.1737], ["Ga", 0.8333, 0.5, 0.1737], ["Ga", 0.0, 0.8333, 0.1737], ["Ga", 1.0, 0.3333, 0.1737], ["N", 0.0, 0.5, 0.188], ["N", 0.1667, 0.8333, 0.188], ["N", 0.0, 0.0, 0.188], ["N", 0.1667, 0.3333, 0.188], ["N", 0.3333, 0.6667, 0.188], ["N", 0.3333, 0.1667, 0.188], ["N", 0.5, 0.5, 0.188], ["N", 0.6667, 0.8333, 0.188], ["N", 0.5, 0.0, 0.188], ["N", 0.6667, 0.3333, 0.188], ["N", 0.8333, 0.6667, 0.188], ["N", 0.8333, 0.1667, 0.188], ["Ga", 0.0, 0.5, 0.2316], ["Ga", 0.1667, 0.8333, 0.2316], ["Ga", 0.0, 0.0, 0.2316], ["Ga", 0.1667, 0.3333, 0.2316], ["Ga", 0.3333, 0.6667, 0.2316], ["Ga", 0.3333, 0.1667, 0.2316], ["Ga", 0.5, 0.5, 0.2316], ["Ga", 0.6667, 0.8333, 0.2316], ["Ga", 0.5, 0.0, 0.2316], ["Ga", 0.6667, 0.3333, 0.2316], ["Ga", 0.8333, 0.6667, 0.2316], ["Ga", 0.8333, 0.1667, 0.2316], ["N", 0.1667, 0.6667, 0.2458], ["N", 0.3333, 1.0, 0.2458], ["N", 0.1667, 0.1667, 0.2458], ["N", 0.3333, 0.5, 0.2458], ["N", 0.5, 0.8333, 0.2458], ["N", 0.5, 0.3333, 0.2458], ["N", 0.6667, 0.6667, 0.2458], ["N", 0.8333, 1.0, 0.2458], ["N", 0.6667, 0.1667, 0.2458], ["N", 0.8333, 0.5, 0.2458], ["N", 0.0, 0.8333, 0.2458], ["N", 1.0, 0.3333, 0.2458], ["H", 0.3333, 1.0, 0.2686], ["H", 0.1667, 0.1667, 0.2686], ["H", 0.3333, 0.5, 0.2686], ["H", 0.5, 0.8333, 0.2686], ["H", 0.6667, 0.6667, 0.2686], ["H", 0.6667, 0.1667, 0.2686], ["H", 0.8333, 0.5, 0.2686], ["H", 0.0, 0.8333, 0.2686], ["H", 1.0, 0.3333, 0.2686], ["O", 0.1001, 0.6676, 0.8514], ["Hf", 0.3145, 0.8121, 0.9347], ["O", 0.5519, 0.5394, 0.9587], ["O", 0.4007, 0.6074, 0.7677], ["Hf", 0.8465, 0.3108, 0.9351], ["O", 0.9962, 0.4476, 0.9602], ["O", 0.3799, 0.2056, 0.9598], ["Hf", 0.505, 0.7146, 0.8189], ["O", 0.9903, 0.0049, 0.6658], ["O", 0.1663, 0.6523, 0.7121], ["O", 0.1844, 0.2441, 0.765], ["O", 0.4487, 0.2649, 0.7848], ["Hf", 0.6575, 0.0714, 0.8117], ["O", 0.2695, 0.38, 0.8099], ["Ti", 0.2849, 0.526, 0.8866], ["O", 0.6502, 0.2333, 0.707], ["O", 0.5096, 0.1251, 0.8579], ["Hf", 0.5857, 0.996, 0.8814], ["O", 0.9461, 0.8356, 0.8442], ["O", 0.1725, 0.3726, 0.6648], ["O", 0.1663, 0.9603, 0.7773], ["O", 0.9172, 0.9293, 0.9017], ["Hf", 0.7299, 0.4935, 0.8053], ["Ti", 0.0111, 0.5948, 0.8847], ["O", 0.7085, 0.4184, 0.7646], ["O", 0.1723, 0.3112, 0.8717], ["O", 0.0439, 0.3937, 0.8242], ["Hf", 0.5542, 0.2786, 0.7425], ["O", 0.7216, 0.0169, 0.7175], ["O", 0.4018, 0.8717, 0.7239], ["O", 0.1083, 0.4688, 0.77], ["Hf", 0.5293, 0.6878, 0.9316], ["O", 0.317, 0.6816, 0.8187], ["O", 0.3974, 0.5558, 0.8539], ["O", 0.907, 0.1916, 0.908], ["O", 0.0368, 0.8816, 0.7169], ["Ti", 0.7995, 0.4058, 0.6895], ["O", 0.1319, 0.7214, 0.9137], ["O", 0.4439, 0.0218, 0.8032], ["O", 0.2659, 0.4917, 0.7161], ["O", 0.9826, 0.4994, 0.6659], ["Hf", 0.8355, 0.0037, 0.9331], ["O", 0.4125, 0.9529, 0.9028], ["O", 0.5534, 0.3517, 0.9023], ["O", 0.4488, 0.3859, 0.7305], ["O", 0.6572, 0.7173, 0.8532], ["O", 0.6928, 0.3769, 0.6592], ["Hf", 0.0424, 0.2737, 0.7898], ["Hf", 0.0514, 0.8616, 0.9277], ["O", 0.1456, 0.1896, 0.7056], ["Hf", 0.9383, 0.143, 0.6978], ["O", 0.2293, 0.0224, 0.915], ["O", 0.5606, 0.901, 0.8415], ["Hf", 0.9733, 0.2877, 0.8658], ["Hf", 0.1403, 0.0705, 0.7414], ["O", 0.6688, 0.6447, 0.907], ["O", 0.6572, 0.1818, 0.9068], ["O", 0.4619, 0.0012, 0.9572], ["Ti", 0.5777, 0.0409, 0.7115], ["Ti", 0.1238, 0.4839, 0.6906], ["O", 0.9415, 0.0552, 0.7381], ["Hf", 0.6787, 0.6544, 0.6924], ["Hf", 0.3265, 0.3539, 0.6923], ["O", 0.6844, 0.8372, 0.9597], ["Hf", 0.7573, 0.9088, 0.7564], ["O", 0.435, 0.3254, 0.8472], ["Hf", 0.4019, 0.4233, 0.775], ["Hf", 0.5413, 0.5116, 0.8719], ["O", 0.0943, 0.4722, 0.8934], ["Hf", 0.0428, 0.9609, 0.812], ["Ti", 0.2989, 0.8034, 0.6877], ["O", 0.9254, 0.7097, 0.8948], ["O", 0.3331, 0.0909, 0.733], ["O", 0.8263, 0.1509, 0.6645], ["O", 0.6879, 0.7425, 0.7308], ["O", 0.6123, 0.8842, 0.7879], ["O", 0.2277, 0.7403, 0.7705], ["O", 0.6522, 0.8945, 0.9083], ["O", 0.3776, 0.7026, 0.9043], ["O", 0.5747, 0.5578, 0.8001], ["Hf", 0.3418, 0.9508, 0.7632], ["O", 0.7504, 0.5154, 0.7078], ["O", 0.8154, 0.142, 0.9616], ["Ti", 0.0207, 0.8644, 0.6791], ["O", 0.3991, 0.4888, 0.9085], ["O", 0.8293, 0.4597, 0.9107], ["O", 0.4757, 0.9693, 0.6715], ["O", 0.1709, 0.8389, 0.9616], ["O", 0.044, 0.1423, 0.8241], ["O", 0.9316, 0.6006, 0.8023], ["Ti", 0.4401, 0.169, 0.8238], ["Ti", 0.2527, 0.6059, 0.7491], ["O", 0.1762, 0.8494, 0.6656], ["O", 0.6772, 0.8015, 0.6676], ["O", 0.2465, 0.0932, 0.8305], ["O", 0.3004, 0.6694, 0.6651], ["O", 0.8622, 0.6746, 0.9575], ["O", 0.691, 0.3433, 0.9589], ["O", 0.3764, 0.6929, 0.9599], ["O", 0.7103, 0.5077, 0.854], ["O", 0.9877, 0.9834, 0.9572], ["O", 0.8881, 0.4094, 0.8629], ["Hf", 0.4353, 0.1402, 0.9255], ["O", 0.6621, 0.2898, 0.8202], ["Ti", 0.2443, 0.2644, 0.8404], ["Ti", 0.828, 0.7813, 0.8748], ["Hf", 0.1123, 0.5991, 0.81], ["O", 0.5024, 0.5146, 0.6692], ["O", 0.8845, 0.8925, 0.7846], ["O", 0.8592, 0.7053, 0.666], ["O", 0.5547, 0.0915, 0.7524], ["Hf", 0.6832, 0.3193, 0.8702], ["O", 0.9714, 0.3372, 0.7089], ["Hf", 0.7074, 0.5153, 0.9349], ["O", 0.8335, 0.1475, 0.787], ["O", 0.7665, 0.1412, 0.8524], ["O", 0.3443, 0.2266, 0.6648]]}, "structure_after_r2scan": {"lattice_angstrom": [[9.567, 5.524, 0.0], [-9.567, 5.524, 0.0], [0.0, 0.0, 44.86]], "sites_fractional": [["Ga", 0.9945, 0.5011, 0.6243], ["Ga", 0.1695, 0.8364, 0.6233], ["Ga", 0.996, 0.0067, 0.6235], ["Ga", 0.1616, 0.3346, 0.6249], ["Ga", 0.3319, 0.6665, 0.6243], ["Ga", 0.3336, 0.1733, 0.6264], ["Ga", 0.5001, 0.4999, 0.6281], ["Ga", 0.6669, 0.8312, 0.6284], ["Ga", 0.4993, 0.9993, 0.6287], ["Ga", 0.6649, 0.335, 0.6211], ["Ga", 0.8327, 0.6691, 0.6238], ["Ga", 0.8292, 0.1658, 0.6252], ["N", 0.1648, 0.6678, 0.6105], ["N", 0.3365, 0.0053, 0.6124], ["N", 0.1649, 0.1701, 0.6108], ["N", 0.3335, 0.5, 0.6121], ["N", 0.5006, 0.8344, 0.6127], ["N", 0.498, 0.3371, 0.6104], ["N", 0.6639, 0.6645, 0.6115], ["N", 0.827, 0.9975, 0.6106], ["N", 0.661, 0.1632, 0.6112], ["N", 0.8342, 0.5058, 0.6092], ["N", 0.0022, 0.8387, 0.6112], ["N", 0.9962, 0.3347, 0.6106], ["Ga", 0.1663, 0.6664, 0.5672], ["Ga", 0.3354, 0.002, 0.5683], ["Ga", 0.1669, 0.1674, 0.5676], ["Ga", 0.3341, 0.4998, 0.5681], ["Ga", 0.5012, 0.8344, 0.5686], ["Ga", 0.499, 0.3345, 0.5675], ["Ga", 0.6654, 0.666, 0.5681], ["Ga", 0.8316, 0.999, 0.5676], ["Ga", 0.6655, 0.1648, 0.5677], ["Ga", 0.8341, 0.5014, 0.5665], ["Ga", 0.0003, 0.8341, 0.5673], ["Ga", 0.9994, 0.3332, 0.5675], ["N", 0.0, 0.5, 0.5533], ["N", 0.1667, 0.8333, 0.5533], ["N", 0.0, 0.0, 0.5533], ["N", 0.1667, 0.3333, 0.5533], ["N", 0.3333, 0.6667, 0.5533], ["N", 0.3333, 0.1667, 0.5533], ["N", 0.5, 0.5, 0.5533], ["N", 0.6667, 0.8333, 0.5533], ["N", 0.5, 0.0, 0.5533], ["N", 0.6667, 0.3333, 0.5533], ["N", 0.8333, 0.6667, 0.5533], ["N", 0.8333, 0.1667, 0.5533], ["Ga", 0.0, 0.5, 0.5097], ["Ga", 0.1667, 0.8333, 0.5097], ["Ga", 0.0, 0.0, 0.5097], ["Ga", 0.1667, 0.3333, 0.5097], ["Ga", 0.3333, 0.6667, 0.5097], ["Ga", 0.3333, 0.1667, 0.5097], ["Ga", 0.5, 0.5, 0.5097], ["Ga", 0.6667, 0.8333, 0.5097], ["Ga", 0.5, 0.0, 0.5097], ["Ga", 0.6667, 0.3333, 0.5097], ["Ga", 0.8333, 0.6667, 0.5097], ["Ga", 0.8333, 0.1667, 0.5097], ["N", 0.1667, 0.6667, 0.4954], ["N", 0.3333, 1.0, 0.4954], ["N", 0.1667, 0.1667, 0.4954], ["N", 0.3333, 0.5, 0.4954], ["N", 0.5, 0.8333, 0.4954], ["N", 0.5, 0.3333, 0.4954], ["N", 0.6667, 0.6667, 0.4954], ["N", 0.8333, 1.0, 0.4954], ["N", 0.6667, 0.1667, 0.4954], ["N", 0.8333, 0.5, 0.4954], ["N", 0.0, 0.8333, 0.4954], ["N", 1.0, 0.3333, 0.4954], ["Ga", 0.1667, 0.6667, 0.4518], ["Ga", 0.3333, 1.0, 0.4518], ["Ga", 0.1667, 0.1667, 0.4518], ["Ga", 0.3333, 0.5, 0.4518], ["Ga", 0.5, 0.8333, 0.4518], ["Ga", 0.5, 0.3333, 0.4518], ["Ga", 0.6667, 0.6667, 0.4518], ["Ga", 0.8333, 1.0, 0.4518], ["Ga", 0.6667, 0.1667, 0.4518], ["Ga", 0.8333, 0.5, 0.4518], ["Ga", 0.0, 0.8333, 0.4518], ["Ga", 1.0, 0.3333, 0.4518], ["N", 0.0, 0.5, 0.4375], ["N", 0.1667, 0.8333, 0.4375], ["N", 0.0, 0.0, 0.4375], ["N", 0.1667, 0.3333, 0.4375], ["N", 0.3333, 0.6667, 0.4375], ["N", 0.3333, 0.1667, 0.4375], ["N", 0.5, 0.5, 0.4375], ["N", 0.6667, 0.8333, 0.4375], ["N", 0.5, 0.0, 0.4375], ["N", 0.6667, 0.3333, 0.4375], ["N", 0.8333, 0.6667, 0.4375], ["N", 0.8333, 0.1667, 0.4375], ["Ga", 0.0, 0.5, 0.3939], ["Ga", 0.1667, 0.8333, 0.3939], ["Ga", 0.0, 0.0, 0.3939], ["Ga", 0.1667, 0.3333, 0.3939], ["Ga", 0.3333, 0.6667, 0.3939], ["Ga", 0.3333, 0.1667, 0.3939], ["Ga", 0.5, 0.5, 0.3939], ["Ga", 0.6667, 0.8333, 0.3939], ["Ga", 0.5, 0.0, 0.3939], ["Ga", 0.6667, 0.3333, 0.3939], ["Ga", 0.8333, 0.6667, 0.3939], ["Ga", 0.8333, 0.1667, 0.3939], ["N", 0.1667, 0.6667, 0.3796], ["N", 0.3333, 1.0, 0.3796], ["N", 0.1667, 0.1667, 0.3796], ["N", 0.3333, 0.5, 0.3796], ["N", 0.5, 0.8333, 0.3796], ["N", 0.5, 0.3333, 0.3796], ["N", 0.6667, 0.6667, 0.3796], ["N", 0.8333, 1.0, 0.3796], ["N", 0.6667, 0.1667, 0.3796], ["N", 0.8333, 0.5, 0.3796], ["N", 0.0, 0.8333, 0.3796], ["N", 1.0, 0.3333, 0.3796], ["H", 0.3333, 1.0, 0.3569], ["H", 0.1667, 0.1667, 0.3569], ["H", 0.3333, 0.5, 0.3569], ["H", 0.5, 0.8333, 0.3569], ["H", 0.6667, 0.6667, 0.3569], ["H", 0.6667, 0.1667, 0.3569], ["H", 0.8333, 0.5, 0.3569], ["H", 0.0, 0.8333, 0.3569], ["H", 1.0, 0.3333, 0.3569], ["Ga", 0.0001, 0.4948, 0.9984], ["Ga", 0.1665, 0.8327, 0.0018], ["Ga", 0.9981, 0.9941, 0.9982], ["Ga", 0.1661, 0.331, 0.0068], ["Ga", 0.3383, 0.6682, 0.001], ["Ga", 0.3398, 0.1679, 0.9988], ["Ga", 0.5072, 0.5001, 0.9997], ["Ga", 0.6686, 0.8311, 0.0008], ["Ga", 0.4945, 0.9988, 0.9977], ["Ga", 0.669, 0.3307, 0.0004], ["Ga", 0.8381, 0.6671, 0.9983], ["Ga", 0.8295, 0.1597, 0.0017], ["N", 0.1674, 0.6618, 0.0138], ["N", 0.3325, 0.0004, 0.015], ["N", 0.1674, 0.1631, 0.0127], ["N", 0.3366, 0.4983, 0.0137], ["N", 0.5033, 0.8367, 0.0143], ["N", 0.5042, 0.3347, 0.0147], ["N", 0.6715, 0.6664, 0.0147], ["N", 0.8359, 0.997, 0.0148], ["N", 0.6631, 0.1619, 0.0142], ["N", 0.8369, 0.4999, 0.0138], ["N", 0.9994, 0.8321, 0.0146], ["N", 0.9982, 0.3277, 0.0154], ["Ga", 0.1662, 0.6656, 0.0575], ["Ga", 0.3339, 0.0003, 0.0578], ["Ga", 0.1667, 0.1637, 0.0577], ["Ga", 0.3357, 0.5015, 0.0584], ["Ga", 0.5013, 0.8354, 0.0576], ["Ga", 0.5009, 0.3337, 0.0577], ["Ga", 0.6683, 0.667, 0.0576], ["Ga", 0.8338, 0.9992, 0.0578], ["Ga", 0.6649, 0.1655, 0.0576], ["Ga", 0.8338, 0.5006, 0.0572], ["Ga", 0.999, 0.8326, 0.0577], ["Ga", 0.9982, 0.3331, 0.0588], ["N", 0.0, 0.5, 0.0722], ["N", 0.1667, 0.8333, 0.0722], ["N", 0.0, 0.0, 0.0722], ["N", 0.1667, 0.3333, 0.0722], ["N", 0.3333, 0.6667, 0.0722], ["N", 0.3333, 0.1667, 0.0722], ["N", 0.5, 0.5, 0.0722], ["N", 0.6667, 0.8333, 0.0722], ["N", 0.5, 0.0, 0.0722], ["N", 0.6667, 0.3333, 0.0722], ["N", 0.8333, 0.6667, 0.0722], ["N", 0.8333, 0.1667, 0.0722], ["Ga", 0.0, 0.5, 0.1158], ["Ga", 0.1667, 0.8333, 0.1158], ["Ga", 0.0, 0.0, 0.1158], ["Ga", 0.1667, 0.3333, 0.1158], ["Ga", 0.3333, 0.6667, 0.1158], ["Ga", 0.3333, 0.1667, 0.1158], ["Ga", 0.5, 0.5, 0.1158], ["Ga", 0.6667, 0.8333, 0.1158], ["Ga", 0.5, 0.0, 0.1158], ["Ga", 0.6667, 0.3333, 0.1158], ["Ga", 0.8333, 0.6667, 0.1158], ["Ga", 0.8333, 0.1667, 0.1158], ["N", 0.1667, 0.6667, 0.1301], ["N", 0.3333, 1.0, 0.1301], ["N", 0.1667, 0.1667, 0.1301], ["N", 0.3333, 0.5, 0.1301], ["N", 0.5, 0.8333, 0.1301], ["N", 0.5, 0.3333, 0.1301], ["N", 0.6667, 0.6667, 0.1301], ["N", 0.8333, 1.0, 0.1301], ["N", 0.6667, 0.1667, 0.1301], ["N", 0.8333, 0.5, 0.1301], ["N", 0.0, 0.8333, 0.1301], ["N", 1.0, 0.3333, 0.1301], ["Ga", 0.1667, 0.6667, 0.1737], ["Ga", 0.3333, 1.0, 0.1737], ["Ga", 0.1667, 0.1667, 0.1737], ["Ga", 0.3333, 0.5, 0.1737], ["Ga", 0.5, 0.8333, 0.1737], ["Ga", 0.5, 0.3333, 0.1737], ["Ga", 0.6667, 0.6667, 0.1737], ["Ga", 0.8333, 1.0, 0.1737], ["Ga", 0.6667, 0.1667, 0.1737], ["Ga", 0.8333, 0.5, 0.1737], ["Ga", 0.0, 0.8333, 0.1737], ["Ga", 1.0, 0.3333, 0.1737], ["N", 0.0, 0.5, 0.188], ["N", 0.1667, 0.8333, 0.188], ["N", 0.0, 0.0, 0.188], ["N", 0.1667, 0.3333, 0.188], ["N", 0.3333, 0.6667, 0.188], ["N", 0.3333, 0.1667, 0.188], ["N", 0.5, 0.5, 0.188], ["N", 0.6667, 0.8333, 0.188], ["N", 0.5, 0.0, 0.188], ["N", 0.6667, 0.3333, 0.188], ["N", 0.8333, 0.6667, 0.188], ["N", 0.8333, 0.1667, 0.188], ["Ga", 0.0, 0.5, 0.2316], ["Ga", 0.1667, 0.8333, 0.2316], ["Ga", 0.0, 0.0, 0.2316], ["Ga", 0.1667, 0.3333, 0.2316], ["Ga", 0.3333, 0.6667, 0.2316], ["Ga", 0.3333, 0.1667, 0.2316], ["Ga", 0.5, 0.5, 0.2316], ["Ga", 0.6667, 0.8333, 0.2316], ["Ga", 0.5, 0.0, 0.2316], ["Ga", 0.6667, 0.3333, 0.2316], ["Ga", 0.8333, 0.6667, 0.2316], ["Ga", 0.8333, 0.1667, 0.2316], ["N", 0.1667, 0.6667, 0.2458], ["N", 0.3333, 1.0, 0.2458], ["N", 0.1667, 0.1667, 0.2458], ["N", 0.3333, 0.5, 0.2458], ["N", 0.5, 0.8333, 0.2458], ["N", 0.5, 0.3333, 0.2458], ["N", 0.6667, 0.6667, 0.2458], ["N", 0.8333, 1.0, 0.2458], ["N", 0.6667, 0.1667, 0.2458], ["N", 0.8333, 0.5, 0.2458], ["N", 0.0, 0.8333, 0.2458], ["N", 1.0, 0.3333, 0.2458], ["H", 0.3333, 1.0, 0.2686], ["H", 0.1667, 0.1667, 0.2686], ["H", 0.3333, 0.5, 0.2686], ["H", 0.5, 0.8333, 0.2686], ["H", 0.6667, 0.6667, 0.2686], ["H", 0.6667, 0.1667, 0.2686], ["H", 0.8333, 0.5, 0.2686], ["H", 0.0, 0.8333, 0.2686], ["H", 1.0, 0.3333, 0.2686], ["O", 0.0867, 0.6415, 0.8508], ["Hf", 0.2997, 0.7958, 0.9347], ["O", 0.5419, 0.5288, 0.9594], ["O", 0.39, 0.5887, 0.7678], ["Hf", 0.8442, 0.3016, 0.9333], ["O", 0.9877, 0.4373, 0.9601], ["O", 0.3758, 0.1967, 0.9597], ["Hf", 0.4869, 0.6916, 0.819], ["O", 0.9899, 0.0073, 0.6653], ["O", 0.1639, 0.6465, 0.7119], ["O", 0.1824, 0.222, 0.7681], ["O", 0.4379, 0.2483, 0.7867], ["Hf", 0.6375, 0.0453, 0.8127], ["O", 0.2564, 0.37, 0.8107], ["Ti", 0.2665, 0.5058, 0.8882], ["O", 0.6419, 0.227, 0.7085], ["O", 0.4959, 0.1076, 0.8587], ["Hf", 0.5719, 0.9785, 0.8816], ["O", 0.9106, 0.8165, 0.8405], ["O", 0.1503, 0.3459, 0.6665], ["O", 0.1594, 0.9372, 0.7799], ["O", 0.9005, 0.9083, 0.9017], ["Hf", 0.7137, 0.4737, 0.8056], ["Ti", 0.9965, 0.5767, 0.8844], ["O", 0.6919, 0.401, 0.7646], ["O", 0.1559, 0.293, 0.8723], ["O", 0.0186, 0.3665, 0.8221], ["Hf", 0.5359, 0.2556, 0.7441], ["O", 0.719, 0.0124, 0.7168], ["O", 0.3969, 0.8641, 0.7227], ["O", 0.0967, 0.4441, 0.769], ["Hf", 0.5187, 0.6756, 0.9316], ["O", 0.2994, 0.6582, 0.8177], ["O", 0.3769, 0.5355, 0.8552], ["O", 0.8916, 0.1717, 0.9069], ["O", 0.0025, 0.8702, 0.7169], ["Ti", 0.7969, 0.4018, 0.6907], ["O", 0.1161, 0.703, 0.9138], ["O", 0.4305, 0.0042, 0.8037], ["O", 0.2568, 0.4786, 0.7153], ["O", 0.9801, 0.4996, 0.6654], ["Hf", 0.8249, 0.99, 0.9327], ["O", 0.4002, 0.9364, 0.9033], ["O", 0.5388, 0.3358, 0.9032], ["O", 0.4364, 0.3673, 0.7317], ["O", 0.6349, 0.6967, 0.8542], ["O", 0.6888, 0.3654, 0.6603], ["Hf", 0.0231, 0.2457, 0.787], ["Hf", 0.0357, 0.8425, 0.9271], ["O", 0.1429, 0.1719, 0.708], ["Hf", 0.9468, 0.1536, 0.6973], ["O", 0.2162, 0.0042, 0.916], ["O", 0.5382, 0.8772, 0.8422], ["Hf", 0.9565, 0.2655, 0.8639], ["Hf", 0.1134, 0.0441, 0.7448], ["O", 0.6565, 0.6271, 0.9071], ["O", 0.6455, 0.1675, 0.9071], ["O", 0.4482, 0.9864, 0.9576], ["Ti", 0.5735, 0.0344, 0.7108], ["Ti", 0.118, 0.4827, 0.6896], ["O", 0.9441, 0.102, 0.7415], ["Hf", 0.677, 0.657, 0.6934], ["Hf", 0.3183, 0.3388, 0.6934], ["O", 0.6745, 0.8264, 0.9598], ["Hf", 0.7589, 0.9254, 0.7563], ["O", 0.4199, 0.308, 0.8479], ["Hf", 0.3875, 0.4037, 0.776], ["Hf", 0.5234, 0.4926, 0.8724], ["O", 0.0741, 0.4489, 0.8948], ["Hf", 0.0388, 0.9518, 0.8129], ["Ti", 0.2959, 0.7977, 0.6872], ["O", 0.9189, 0.699, 0.8919], ["O", 0.3109, 0.068, 0.7355], ["O", 0.8239, 0.1516, 0.665], ["O", 0.6936, 0.7552, 0.7311], ["O", 0.6097, 0.864, 0.7894], ["O", 0.2142, 0.7177, 0.7695], ["O", 0.6384, 0.877, 0.9084], ["O", 0.3619, 0.6845, 0.905], ["O", 0.559, 0.5377, 0.8016], ["Hf", 0.3276, 0.9291, 0.7637], ["O", 0.7567, 0.521, 0.7071], ["O", 0.8102, 0.1344, 0.9611], ["Ti", 0.0145, 0.8642, 0.679], ["O", 0.3848, 0.4722, 0.9097], ["O", 0.8159, 0.4487, 0.9105], ["O", 0.4704, 0.9629, 0.6708], ["O", 0.1556, 0.8209, 0.9616], ["O", 0.0295, 0.1287, 0.8245], ["O", 0.9157, 0.5787, 0.8026], ["Ti", 0.4263, 0.1517, 0.8246], ["Ti", 0.242, 0.5846, 0.7489], ["O", 0.1705, 0.845, 0.6664], ["O", 0.6683, 0.7971, 0.6678], ["O", 0.2312, 0.0769, 0.8324], ["O", 0.2946, 0.659, 0.665], ["O", 0.8501, 0.662, 0.9566], ["O", 0.6856, 0.332, 0.9592], ["O", 0.3682, 0.6829, 0.9603], ["O", 0.6954, 0.4924, 0.8546], ["O", 0.977, 0.9713, 0.9571], ["O", 0.872, 0.3871, 0.8635], ["Hf", 0.423, 0.1238, 0.9254], ["O", 0.6464, 0.2728, 0.8215], ["Ti", 0.2297, 0.2523, 0.8405], ["Ti", 0.8087, 0.7611, 0.8741], ["Hf", 0.0945, 0.5726, 0.8091], ["O", 0.4984, 0.5074, 0.6708], ["O", 0.9241, 0.9272, 0.7767], ["O", 0.8544, 0.7076, 0.6654], ["O", 0.5421, 0.0722, 0.7525], ["Hf", 0.6686, 0.3043, 0.8707], ["O", 0.9631, 0.3419, 0.7084], ["Hf", 0.6898, 0.4956, 0.9355], ["O", 0.8106, 0.1222, 0.7872], ["O", 0.7501, 0.1168, 0.8523], ["O", 0.3385, 0.2162, 0.6652]]}, "definitions": "The barrier for holes is the channel's valence edge less the insulator's, and that for electrons is the insulator's conduction edge less the channel's. By our own rule, the glass's valence edge passes over one filled level for every 20 anions, which in oxides usually puts it 0.2 to 0.7 eV under the highest, and with nitrogen can put it further. Its conduction edge passes over up to as many empty levels that are spread over fewer than ten atoms.", "run_times": ["r²SCAN and HSE06 on the channel's crystal (4 atoms): 11 s on 16 vCPUs (Intel Xeon).", "melt, quench and vibrations of the glass with PET-MAD, 6 runs (99 atoms): 1,071 to 1,687 s each on 4 vCPUs (AMD EPYC, Intel Xeon).", "r²SCAN relaxation of the glass in the DFT code, 6 runs (99 atoms): 210 to 593 s each on 16 vCPUs (AMD EPYC).", "levels of the glass in the DFT code, once with HSE06 and twice with dielectric-dependent PBE0, 6 runs (99 atoms): 359 to 707 s each on 16 vCPUs (AMD EPYC, Intel Xeon).", "melt and quench of the insulator on the channel with PET-MAD, 10 runs (285 atoms): 760 to 2,083 s each on 16 vCPUs (AMD EPYC, Intel Xeon).", "r²SCAN relaxation of the stack in the DFT code, 10 runs (375 atoms): 418 to 1,786 s each on 16 vCPUs (AMD EPYC, Intel Xeon)."]}